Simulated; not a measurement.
{"formula": "FeV2O5", "space_group": "Cmcm", "property": "effective masses", "method": {"name": "r²SCAN+U without spin–orbit coupling or phonons, as the bare bands' conductivity masses, averaged over each edge's carriers at 300 K", "program": "The DFT code and BoltzTraP2 26.3.1"}, "notes": ["A carrier's mass is the harmonic mean over directions.", "The distance to the next band is the least at one k-point, among the states within 0.1 eV of the edge.", "The masses are averaged over magnetic domains.", "The moments are held in their order, which a real crystal may have lost at 300 K. Another order, even of nearly the same energy, can halve or double a heavy mass.", "Values are capped at 50 mₑ. A heavier mass is only rough, and the interpolation's noise can make it far too light.", "These masses can depend strongly on the U, and with the same U two codes differed by a quarter in one of our tests. Real carriers in such a crystal may hop as small polarons, which are left out.", "The remaining notes are on the crystal's structure and ground state.", "In our tests on oxides, the gap in r²SCAN with a U missed measured ones by 0.5 eV on average, and was about as often too wide as too narrow.", "r²SCAN+U can choose the wrong magnetic order, or give one to a crystal that really has none."], "caution": "Some of these results are doubtful; see the notes after them.", "values": {"electron_mass_mₑ": 4.8, "electron_masses_by_direction_mₑ": {"along b": 3.0, "along a": 3.6, "along c": "over 50"}, "electron_density_of_states_mass_mₑ": 6.4, "effective_density_of_conduction_states_at_300_K_per_cm3": 4.1e+20, "distance_to_the_next_conduction_band_of_its_spin_eV": 0.0, "hole_mass_mₑ": 4.4, "hole_masses_by_direction_mₑ": {"along a": 2.0, "along b": 9.1, "along c": 15}, "hole_density_of_states_mass_mₑ": 4.8, "effective_density_of_valence_states_at_300_K_per_cm3": 2.6e+20, "distance_to_the_next_valence_band_of_its_spin_eV": 0.0}, "structure": {"cell": {"a": 3.667, "b": 9.763, "c": 10.008}, "sites": [["Fe", "4c", 0, 0.193, 0.25], ["V", "8f", 0, 0.1337, 0.5577], ["O", "4c", 0, 0.7681, 0.25], ["O", "8f", 0, 0.0488, 0.1133], ["O", "8f", 0, 0.3134, 0.067]], "relaxed_in": "r²SCAN+U (U = 2.5 eV on Fe and 1 eV on V)", "starting_structure": "a calculated one from the Open Quantum Materials Database"}, "ground_state": {"method": "r²SCAN+U", "program": "dft", "energy_above_hull_meV_per_atom": 25, "magnetic_order": "antiferromagnetic"}, "notes_on_the_results": {"notes": ["Electrons: 2.98 mₑ along b, 3.63 along a and 74 along c, with a harmonic mean of 4.80. Their density-of-states mass, with all bands and valleys, is 6.40 mₑ. At the edge's own wavevector, the next band of its spin lies 0.03 eV higher. Among the states within 0.1 eV of the edge, that vertical distance falls to zero.", "The gap of these bands, 0.33 eV, is well under HSE06's, 1.39, but HSE06 can overstate the gaps of such compounds, so either may be the nearer.", "The real crystal may be a metal, without these band edges.", "The magnetic cell is twice as large as the crystal's primitive cell. That folds the bands, so the next band can be the same one, brought from another wavevector."], "on_the_method": {"known_error": "We have no test on magnets or on bands as narrow as its electrons' and holes', whose masses depend strongly on the functional and the U, and whose real carriers often hop as small polarons."}}, "run_times": {"this_property": ["r²SCAN+U single point with band energies, 6 runs (32 atoms, 120 k-points, spin-polarised): from 25 s (bands at 1 k-point) to 2.3 min (bands at 320 k-points) on 16 vCPUs (AMD EPYC), summing to 7.5 min.", "BoltzTraP2, band interpolation and Boltzmann transport (32 atoms, 12 bands, 409 irreducible k-points): 11 s on 4 vCPUs (AMD EPYC).", "Together these used 2.0 vCPU-hours."]}}